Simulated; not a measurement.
{"formula": "Ta3WRu", "space_group": "Cmcm", "property": "plasma frequency and Fermi velocity", "method": {"name": "r²SCAN", "program": "The DFT code and BoltzTraP2 26.3.1", "known_error": "In our tests on 28 metals, its plasma frequencies missed the measured ones by 13% in the median and were mostly too high, most of all in the magnets Fe and FeSn, at 1.7 and 2.6 times the measured."}, "notes": ["BoltzTraP2 interpolated the bands from 523 irreducible k-points. The sums over the Fermi surface are at 300 K, without spin–orbit coupling. The plasma frequency is Drude's, unscreened. All electrons are taken to have one mean free path λ, which isn't calculated. Correlations that make electrons heavier are left out."], "values": {"plasma_frequency_eV": 4.41, "rms_fermi_velocity_1e5_m_per_s": 6.68, "resistivity_times_mean_free_path_1e-16_ohm_m2": 18.4, "lowest_plasma_frequency_eV": 3.59, "highest_plasma_frequency_eV": 4.88, "resistivity_times_mean_free_path_along_best_axis_1e-16_ohm_m2": 15.7, "resistivity_times_mean_free_path_along_worst_axis_1e-16_ohm_m2": 26.6}, "structure": {"cell": {"a": 4.52, "b": 16.231, "c": 4.519}, "sites": [["Ta", "4c", 0, 0.055, 0.25], ["Ta", "4c", 0, 0.2503, 0.25], ["Ta", "4c", 0, 0.4461, 0.25], ["W", "4c", 0, 0.6515, 0.25], ["Ru", "4c", 0, 0.8491, 0.25]], "relaxed_in": "r²SCAN", "starting_structure": "a calculated one from the Alexandria database"}, "ground_state": {"method": "r²SCAN", "program": "dft", "energy_above_hull_meV_per_atom": 0, "magnetic_order": "none"}, "notes_on_the_results": {"notes": ["The plasma frequency is 4.88 eV along c, 4.66 along a and 3.59 along b, with a root mean square of 4.41. On their own k-mesh, these sums have 0.28 states per eV and atom at the Fermi level.", "The resistivity times λ is 15.7 × 10⁻¹⁶ Ω m² along c, 16.1 along a and 26.6 along b, with a harmonic mean of 18.4."]}, "run_times": {"this_property": ["r²SCAN single point with band energies, 5 runs (10 atoms, 280 k-points): from 9 s (bands at 84 k-points) to 22 s (bands at 523 k-points) on 16 vCPUs (AMD EPYC), summing to 82 s.", "BoltzTraP2, band interpolation and Boltzmann transport, 3 runs (10 atoms, 8 bands): from 7 s (84 irreducible k-points) to 9 s (523 irreducible k-points) on 4 vCPUs (AMD EPYC), summing to 24 s.", "Together these used 23 vCPU-minutes."]}}